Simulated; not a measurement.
{"formula": "SrMg4In8", "space_group": "I4/mmm", "property": "optical response and colour of a metal", "method": {"name": "r²SCAN", "program": "dft", "known_error": "In our tests on 21 metals, its reflectance near 633 nm missed the measured one by 4 percentage points in the median, but by 19 to 28 in copper, TiN and AuAl₂, and in an earlier test by 38 in VN."}, "notes": ["The spectrum is that of independent particles, without local fields or spin–orbit coupling. The free electrons' damping isn't calculated, but taken as 0.1 eV. The transitions between bands are smeared by 0.1 eV, and their lifetimes, which would smooth peaks and dips, are left out.", "A reflectance is a flat surface's at normal incidence, and the colour is that of its mirror reflection in daylight. They and ε are means over polarisations. The film is free-standing and has that mean ε, and the sunlight is AM1.5G. The sphere is far smaller than the wavelength, and a value for a range is a mean over photon energy. The dip is the lowest clear local minimum from 390 to 750 nm, and its place is only rough.", "The lowest plasmon is taken as the first energy at which ε₁ rises through zero with an ε₂ under 2, or under 5 if that zero is sharp. The strongest peak of energy loss can lie far higher. Over 8 eV ε₁ often grazes zero, so the plasmon can be many eV wide, and another zero could have counted. Its energy hasn't been tested against measurement."], "values": {"unscreened_plasma_energy_of_free_electrons_eV": 6.12, "polarisation_of_plasmon_and_onset": "none, as they are those of the mean ε", "lowest_plasmon_eV": 11.13, "interband_onset_eV": null, "reflectance_percent": {"450 nm": 79, "550 nm": 76, "633 nm": 75, "650 nm": 75}, "permittivity_at_633_nm": {"ε1": -21, "ε2": 26}, "dip_in_reflectance": {"wavelength_nm": 660, "reflectance_percent": 75}, "interband_ε2": {"0.5 eV": 141, "0.75 eV": 78, "1 eV": 48, "1.25 eV": 38, "1.5 eV": 31, "2 eV": 26, "3 eV": 8.7, "5 eV": 1.7}, "plasmonic_quality_−ε1/ε2_at_633_nm": 0.78, "colour_CIELAB": {"L*": 90, "a*": 0, "b*": -2, "C*": 2}, "sunlight_absorbed_by_an_opaque_piece_percent": 20, "daylight_through_a_10_nm_film_percent": 14, "width_of_hyperbolic_range_eV": 0.0, "absorption_of_a_small_sphere_in_water_um2_per_um3": {"400 to 700 nm": 8.2, "700 to 1350 nm": 2.5}, "mean_interband_ε2_from_800_to_2500_nm": 61}, "structure": {"cell": {"a": 10.243, "c": 6.253}, "sites": [["Sr", "2a", 0, 0, 0], ["Mg", "8f", 0.25, 0.25, 0.25], ["In", "8i", 0.3465, 0, 0], ["In", "8j", 0.2796, 0.5, 0]], "relaxed_in": "r²SCAN", "starting_structure": "a calculated one from the Alexandria database"}, "ground_state": {"method": "r²SCAN", "program": "dft", "energy_above_hull_meV_per_atom": 26, "magnetic_order": "none"}, "notes_on_the_results": {"notes": ["With the transitions between bands, the lowest plasmon lies at 11.13 eV, where the mean ε₁ rises through zero and ε₂, with the free electrons' part, is 0.11.", "The mean ε₂ of the transitions between bands is already over 1 at 0.3 eV, the lowest energy that is looked at, so no onset is given. A clear window, in which it stays under 1 just above the plasmon, is looked for only where the plasmon lies under 5 eV.", "The absorption of a small sphere of it in water has no strong, clear peak between 0.5 and 5 eV, but rises to 146 μm² per μm³ by 5 eV. The sphere's plasmon needs ε₁ near −3.5 and a small ε₂."]}, "run_times": {"this_property": ["r²SCAN single point with independent-particle optics (13 atoms, 180 k-points, 90-point k-mesh for the optics, 176 bands, k·p interpolation between the k-points): 96 s on 4 vCPUs (AMD EPYC)."]}}